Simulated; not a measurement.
{"material": "amorphous Al₆₀Ca₄₀ oxynitride with 32% N", "family": "silicate glasses and oxynitrides", "design": {"base": "Al", "second": "Ca", "second_percent": 40, "third": null, "third_percent": 0, "fourth": null, "fourth_percent": 0, "nitrogen": 32}, "nominal_atomic_percent": {"Al": 28.29, "Ca": 18.86, "N": 16.91, "O": 35.93}, "method": "One cell of this glass, which learned potentials quenched from the melt and DFT then relaxed. One cell's values scatter about the glass's. Springs kept the hot anions from pairing. So fast a quench leaves more disorder than a real glass has, and the composition may really crystallise or unmix. VASP then calculated the cells in r²SCAN+rVV10 at one k-point, without spin. A cell counts as relaxed if no force is over 0.15 eV/Å. A learned potential proposes how the ions follow a strain or a field, and directions in which it slides are pinned. That can leave one cell's modulus a fifth too high. The moduli are Voigt's averages, an upper bound. Neighbours are counted within 1.32 times the cation's usual distance to its three nearest anions, and their means are over the cations. The mean bond length averages each kind of bond's median. The formation energy is from the elements' crystals and molecules, whose runs had their own cutoff and k-meshes, with no correction. The electrons' responses are plain r²SCAN's. The spectrum is of independent electrons on a finer mesh, with the empty bands raised by HSE06's shift. Tauc's line is fitted where α is 30,000 to 200,000 per cm, and no gap is given where it ends well below the cells' lowest transitions. The index is at 633 nm, from ε∞ in a finite field, with that spectrum's dispersion.", "check_against_measurements": {"summary": "Against measurements on dense films and bulk glasses of oxides and oxynitrides, this method's mean error, and its root-mean-square error in a change, were: density 1% low and 5% (45 cases); Young's modulus 18% low and 21% (29 cases); index 1% high and 3% (34 cases); dielectric constant κ 3% low and 37% (76 cases); Tauc gap 13% low and 23% (31 cases, and 1 with no value). Over amorphous materials of all sorts, they were 1% high and 2% for 50 bond lengths, and 1% high and 13% for 53 coordination numbers. No formation energy or thermal conductivity was compared.", "properties": {"density": {"bar": "met", "least_change_taken_as_resolved": "12%"}, "Young's modulus": {"bar": "missed, with an error in a change of 21% (23% among films), against a bar of 11% and 64% for predicting no change", "least_change_taken_as_resolved": "26%"}, "refractive index": {"bar": "missed, with an error in a change of 4.1% among films, against a bar of 3.5% and 19% for predicting no change", "least_change_taken_as_resolved": "7%"}, "dielectric constant κ": {"bar": "missed, with an error in a change of 37% (45% among films), against a bar of 15% and 90% for predicting no change", "least_change_taken_as_resolved": "45%"}, "Tauc gap": {"bar": "missed, with an error in a change of 23%, against a bar of 9% and 39% for predicting no change", "least_change_taken_as_resolved": "26%"}, "mean bond length": {"bar": "missed, with an error in a change of 2.7% among films, against a bar of 2% and 22% for predicting no change", "least_change_taken_as_resolved": "4%"}, "mean coordination number": {"bar": "missed, with an error in a change of 13% (15% among films), against a bar of 10% and 69% for predicting no change", "least_change_taken_as_resolved": "17%"}}}, "atoms_in_the_cell": {"Al": 27, "Ca": 19, "N": 17, "O": 34}, "density_g_per_cm3": 2.964, "youngs_modulus_gpa": 124.052, "mean_coordination": 4.696, "mean_bond_length_angstrom": 2.114, "formation_energy_ev_per_atom": -2.591, "static_dielectric_constant": 10.099, "refractive_index": 1.856, "tauc_gap_ev": 4.183, "bulk_modulus_gpa": 99.297, "shear_modulus_gpa": 48.016, "electronic_dielectric_constant": 3.343, "hse06_gap_between_levels_at_gamma_ev": 3.877, "failures": [], "structure_from_the_learned_potential": {"cubic_cell_side_angstrom": 10.836, "positions_angstrom": {"Al": [[0.084, 3.106, 5.601], [8.273, 10.231, 9.733], [8.315, 3.929, 0.594], [5.205, 10.198, 4.475], [3.653, 1.114, 8.808], [3.946, 9.437, 7.329], [4.042, 5.373, 2.458], [0.149, 5.291, 10.093], [7.207, 4.958, 3.212], [1.266, 4.307, 8.124], [1.49, 10.769, 1.743], [3.691, 8.577, 1.473], [7.237, 1.176, 1.425], [1.498, 1.481, 7.527], [5.772, 9.624, 9.768], [1.049, 9.192, 6.848], [2.299, 2.928, 3.251], [6.247, 9.311, 1.436], [1.353, 7.518, 1.602], [0.091, 8.9, 4.082], [5.367, 2.806, 3.4], [7.847, 1.734, 4.456], [4.513, 4.027, 8.522], [7.845, 9.707, 3.931], [4.341, 0.731, 2.384], [5.182, 3.209, 0.389], [6.747, 7.422, 3.572]], "Ca": [[7.299, 5.004, 8.852], [3.434, 7.696, 4.77], [0.908, 9.799, 9.781], [10.729, 5.364, 3.065], [8.21, 4.547, 5.8], [2.197, 0.313, 4.728], [2.236, 2.715, 0.421], [10.472, 6.71, 6.409], [5.702, 6.299, 0.26], [6.565, 1.245, 7.754], [10.208, 2.172, 9.773], [6.702, 7.854, 6.857], [9.177, 7.545, 8.938], [8.937, 7.046, 1.201], [3.095, 6.76, 8.495], [9.502, 9.963, 1.659], [10.207, 1.905, 2.613], [3.89, 3.278, 5.871], [9.404, 10.833, 6.587]], "N": [[3.838, 3.875, 3.603], [2.62, 1.265, 2.344], [7.642, 8.554, 2.379], [5.537, 1.974, 1.68], [5.049, 8.516, 0.198], [1.263, 8.278, 5.305], [5.783, 6.038, 2.713], [0.365, 2.874, 7.393], [2.987, 6.951, 2.335], [7.982, 0.54, 3.028], [6.98, 10.602, 0.209], [6.956, 3.351, 4.093], [0.598, 6.018, 8.447], [4.788, 10.578, 8.549], [4.726, 9.79, 2.602], [1.97, 9.169, 0.968], [6.406, 8.847, 4.786]], "O": [[9.537, 2.2, 4.927], [9.429, 4.362, 10.157], [8.608, 2.23, 0.913], [2.344, 9.056, 8.043], [10.351, 8.915, 7.622], [6.692, 3.93, 10.78], [3.224, 1.612, 7.152], [4.465, 7.764, 7.025], [0.498, 10.446, 3.218], [5.785, 3.414, 7.462], [7.867, 6.201, 4.331], [10.477, 4.771, 5.203], [0.259, 0.751, 0.735], [7.747, 6.573, 10.34], [10.757, 7.772, 2.704], [1.598, 2.533, 4.831], [9.359, 9.343, 4.752], [3.867, 9.926, 5.603], [4.854, 1.175, 4.158], [0.357, 6.349, 0.643], [9.569, 9.244, 10.427], [1.154, 3.851, 9.873], [5.005, 5.558, 9.114], [8.275, 6.237, 7.255], [0.963, 3.57, 2.296], [4.035, 4.435, 0.887], [8.606, 4.859, 2.059], [1.909, 1.04, 9.257], [7.228, 9.166, 8.727], [0.897, 0.13, 6.59], [4.294, 2.593, 9.717], [7.34, 0.705, 5.796], [8.702, 0.78, 8.733], [3.006, 4.436, 7.657]]}}, "structure_relaxed_by_dft": {"cubic_cell_side_angstrom": 10.838, "positions_angstrom": {"Al": [[0.098, 3.116, 5.59], [8.289, 10.198, 9.75], [8.321, 3.931, 0.601], [5.186, 10.197, 4.469], [3.645, 1.109, 8.805], [3.946, 9.431, 7.328], [4.034, 5.378, 2.461], [0.157, 5.287, 10.092], [7.197, 4.97, 3.219], [1.262, 4.314, 8.111], [1.484, 10.775, 1.736], [3.687, 8.575, 1.474], [7.238, 1.172, 1.431], [1.489, 1.482, 7.518], [5.773, 9.614, 9.772], [1.047, 9.197, 6.851], [2.296, 2.928, 3.249], [6.235, 9.31, 1.442], [1.343, 7.531, 1.591], [0.082, 8.904, 4.076], [5.356, 2.811, 3.384], [7.845, 1.75, 4.47], [4.512, 4.039, 8.517], [7.847, 9.709, 3.924], [4.334, 0.725, 2.381], [5.182, 3.209, 0.382], [6.748, 7.429, 3.585]], "Ca": [[7.304, 5.003, 8.853], [3.424, 7.699, 4.769], [0.89, 9.79, 9.781], [10.743, 5.37, 3.037], [8.244, 4.535, 5.792], [2.191, 0.311, 4.723], [2.252, 2.737, 0.423], [10.465, 6.716, 6.387], [5.708, 6.297, 0.259], [6.599, 1.256, 7.812], [10.228, 2.161, 9.789], [6.71, 7.837, 6.852], [9.22, 7.51, 8.933], [8.932, 7.066, 1.189], [3.099, 6.764, 8.513], [9.505, 9.958, 1.663], [10.208, 1.912, 2.616], [3.943, 3.232, 5.868], [9.406, 10.836, 6.608]], "N": [[3.833, 3.882, 3.602], [2.614, 1.264, 2.339], [7.635, 8.559, 2.382], [5.531, 1.965, 1.672], [5.046, 8.51, 0.202], [1.256, 8.278, 5.301], [5.772, 6.055, 2.722], [0.352, 2.881, 7.386], [2.972, 6.953, 2.329], [7.976, 0.546, 3.044], [6.986, 10.592, 0.215], [6.942, 3.358, 4.09], [0.587, 6.021, 8.441], [4.786, 10.57, 8.557], [4.713, 9.786, 2.611], [1.973, 9.177, 0.962], [6.407, 8.871, 4.793]], "O": [[9.536, 2.253, 4.897], [9.436, 4.356, 10.162], [8.605, 2.23, 0.92], [2.342, 9.053, 8.042], [10.354, 8.928, 7.639], [6.694, 3.937, 10.792], [3.218, 1.601, 7.149], [4.473, 7.761, 7.03], [0.498, 10.45, 3.218], [5.8, 3.421, 7.476], [7.858, 6.203, 4.351], [10.522, 4.788, 5.187], [0.239, 0.736, 0.734], [7.753, 6.574, 10.329], [10.745, 7.795, 2.688], [1.594, 2.514, 4.819], [9.358, 9.354, 4.756], [3.851, 9.919, 5.601], [4.84, 1.177, 4.156], [0.348, 6.349, 0.641], [9.567, 9.188, 10.456], [1.16, 3.847, 9.864], [5.005, 5.568, 9.117], [8.287, 6.223, 7.259], [0.964, 3.57, 2.288], [4.043, 4.438, 0.889], [8.597, 4.869, 2.065], [1.895, 1.037, 9.252], [7.231, 9.166, 8.726], [0.891, 0.13, 6.576], [4.296, 2.597, 9.706], [7.38, 0.787, 5.859], [8.757, 0.743, 8.764], [3.006, 4.436, 7.647]]}}, "run_times": ["melt and quench on the learned potential PET-MAD-S 1.6 (with VASP's single points, to correct its pressure), 6 runs (97 to 102 atoms): 4,440 to 7,702 s each on 4 vCPUs (AMD EPYC).", "r²SCAN+rVV10 relaxation in VASP, 6 runs (97 to 102 atoms): 341 to 1,500 s each on 16 vCPUs (AMD EPYC, Intel Xeon).", "r²SCAN response to a field in VASP, 4 runs (97 to 102 atoms): 665 to 1,636 s each on 16 vCPUs (AMD EPYC, Intel Xeon).", "r²SCAN+rVV10 force constants in VASP, 4 runs (97 to 102 atoms): 429 to 651 s each on 16 vCPUs (AMD EPYC, Intel Xeon).", "r²SCAN+rVV10 elastic constants in VASP, 6 runs (97 to 102 atoms): 612 to 994 s each on 16 vCPUs (AMD EPYC, Intel Xeon).", "HSE06 levels in VASP, 4 runs (97 to 102 atoms): 125 to 236 s each on 16 vCPUs (AMD EPYC, Intel Xeon).", "r²SCAN optical spectrum in VASP, 4 runs (97 to 102 atoms): 575 to 719 s each on 16 vCPUs (AMD EPYC, Intel Xeon)."]}